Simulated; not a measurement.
{"formula": "AgNiCo2F8", "space_group": "Cmmm", "property": "band gap", "method": {"name": "HSE06, without phonons or spin–orbit coupling", "program": "dft", "known_error": "In our tests on 44 magnetic insulators of 3d metals, HSE06 missed the measured gap, mostly an edge of absorption, by 0.7 eV on average, and was usually too wide."}, "notes": ["Whether the gap is direct is judged in the zone of the magnetic cell, which is twice as large as the crystal's primitive cell and folds its bands.", "HSE06 can hold up moments and open a false gap in a compound that is really a metal, as many with one d electron or a mixed valence are.", "The remaining notes are on the crystal's structure and ground state.", "r²SCAN+U can choose the wrong magnetic order, or give one to a crystal that really has none."], "caution": "The crystal's structure or ground state is in some doubt; see the notes after the results.", "structure": {"cell": {"a": 6.673, "b": 6.644, "c": 6.595}, "sites": [["Ag", "2a", 0, 0, 0], ["Ni", "2d", 0, 0, 0.5], ["Co", "4l", 0, 0.5, 0.2599], ["F", "4i", 0, 0.3156, 0], ["F", "4j", 0, 0.3023, 0.5], ["F", "8o", 0.2044, 0, 0.2767]], "relaxed_in": "r²SCAN+U (U = 2.4 eV on Ni and 2.3 eV on Co)", "starting_structure": "a calculated one from the Alexandria database"}, "values": {"band_gap_eV": 1.03, "gap_type": "indirect, but nearly direct", "least_direct_gap_eV": 1.05, "sizes_of_the_largest_moments_within_atomic_spheres_μB": {"Co": 2.63, "Ni": 1.77, "Ag": 0.6}}, "ground_state": {"method": "r²SCAN+U", "program": "dft", "energy_above_hull_meV_per_atom": 28, "band_gap_eV": 0.14, "magnetic_order": "antiferromagnetic", "kind_of_order_is_decided_in_this_method": false}, "notes_on_the_results": {"notes": ["The remaining notes are on the crystal's structure and ground state.", "The magnetic order is undecided, since the lowest states are too close to rank with confidence."]}, "run_times": {"this_property": ["HSE06 single point with band energies, 2 runs (24 atoms, 36 k-points, spin-polarised): 54 s (bands at 5 k-points) and 57 s (bands at 6 k-points) on 16 vCPUs (AMD EPYC)."]}}